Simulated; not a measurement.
{"formula": "Ag2IrF8", "space_group": "C2/m", "property": "magnetic moments under pressure", "method": {"name": "r²SCAN+rVV10, from cells of slightly less and more volume with the shape and atoms relaxed, at 0 K", "program": "dft", "known_error": "In our tests of r²SCAN on three strongly magnetic metals, the net moment's fall with pressure was within 12% of the measured one in two of them, but three times too small in YFe₂, and in 29 crystals whose d ln m/d ln V was 1 or more, another meta-GGA found no magnetic order in half, and typically differed by a factor of two in the rest."}, "notes": ["The values leave out spin–orbit coupling.", "The remaining notes are on the crystal's structure and ground state.", "Without a U, r²SCAN+rVV10 can turn an insulating oxide or halide with moments into a metal.", "The magnetic orders were compared without spin–orbit coupling, which is strong on Ir, and can change which is lowest.", "r²SCAN+rVV10 can give a metal moments that are too large, or that the real one lacks, and can choose the wrong order."], "caution": "The crystal's structure or ground state is in some doubt; see the notes after the results.", "structure": {"cell": {"a": 9.27, "b": 7.58, "c": 4.416, "beta": 83.03}, "sites": [["Ag", "4i", 0.3634, 0, 0.2759], ["Ir", "2a", 0, 0, 0], ["F", "4i", 0.1242, 0, 0.3154], ["F", "4i", 0.3978, 0, 0.7649], ["F", "8j", 0.1213, 0.1795, 0.8133]], "relaxed_in": "r²SCAN+rVV10", "starting_structure": "a calculated one from the Alexandria database"}, "values": {"log_moment_slope_with_log_volume": 0.05, "hydrostatic_bulk_modulus_GPa": 33.5}, "ground_state": {"method": "r²SCAN+rVV10", "program": "dft", "energy_above_hull_meV_per_atom": 42, "magnetic_order": "ferromagnetic", "kind_of_order_is_decided_in_this_method": false}, "notes_on_the_results": {"notes": ["With 2% less and more volume (steps of 0.02 in ln V), and the shape and atoms relaxed, in the same magnetic order, the pressure changes by +0.74 and −0.60 GPa, which is a bulk modulus of 33.5 GPa. Each 1% of volume changes a by 0.33%, b by 0.40% and c by 0.15%, and the angles too.", "The integral of the spin density's size, which is 0.29 μB per atom, changes by −0.10% when squeezed and by +0.10% when stretched, so d ln m/d ln V is 0.05. The net moment doesn't change.", "The remaining notes are on the crystal's structure and ground state.", "The magnetic order is undecided, since the lowest states are too close to rank with confidence.", "Spin–orbit coupling takes the ground state's density of states at the Fermi level from 0.44 to 0.54 per eV per atom."]}, "run_times": {"this_property": ["r²SCAN+rVV10 relaxation in a fixed cell, 9 runs (11 atoms, 700 k-points, spin-polarised): from 38 s to 84 s (both of those: 5 steps) on 16 vCPUs (AMD EPYC), summing to 9.2 min."]}}